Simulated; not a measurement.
{"formula": "GaVO4", "space_group": "C2/m", "property": "vacancy", "of": {"defect": "Ga vacancy", "charge": 0}, "method": {"name": "r²SCAN supercell, relaxed in a fixed cell", "program": "dft", "known_error": "In 25 pure metals the vacancy's energy was 0.3 eV from the measured one on average and up to 1.1 eV off, and five vacancies other than O's in compounds with a gap were 0.2 to 1.1 eV too low; no alloy or metallic compound was checked, and of magnetic compounds only two oxides, whose O vacancies were 0.3 and 0.9 eV too high."}, "notes": ["It is in a supercell of 108 atoms that repeats every 10.8 Å.", "In the compound the chemical potential of Ga is at most its element's, and wherever it is lower, the vacancy costs less by as much.", "Only the neutral defect was calculated, though in a crystal with a gap a charged one may cost less.", "The remaining notes are on the crystal's structure and ground state.", "In our tests on thirteen oxides of pentavalent V, the gap in r²SCAN was from 13% narrower than the measured one to 30% wider, and more often wider."], "structure": {"cell": {"a": 12.028, "b": 3.615, "c": 6.548, "beta": 107.58}, "sites": [["Ga", "4i", 0.1991, 0, 0.3076], ["V", "4i", 0.0996, 0, 0.7348], ["O", "4i", 0.0488, 0, 0.3491], ["O", "4i", 0.1366, 0, 0.9978], ["O", "4i", 0.2557, 0, 0.6515], ["O", "4i", 0.3712, 0, 0.3046]], "relaxed_in": "r²SCAN", "starting_structure": "a calculated one from the Alexandria database"}, "values": {"formation_energy_with_its_atom_put_in_its_element_eV": 8.21, "the_same_with_no_atom_moved_eV": 10.88, "element_as": "α-Ga (space group Cmce)", "change_of_net_moment_muB": 1.0}, "ground_state": {"method": "r²SCAN", "program": "dft", "energy_above_hull_meV_per_atom": 24, "magnetic_order": "none"}, "notes_on_the_results": {"notes": ["Relaxing moves the nearest atoms: 6 O by between 0.22 Å inwards and 0.25 Å outwards. That counts only the distance from the site, and the whole move is up to 1.74 Å. The distances that shorten by 0.4 Å or more, to under 3.6 Å, are 1 O–O from 2.97 to 1.29 Å, 1 O–V from 4.39 to 2.83 Å, 1 O–V from 3.92 to 3.28 Å, 1 O–V from 4.39 to 3.36 Å, 1 O–O from 2.90 to 2.49 Å, 1 O–O from 4.41 to 2.88 Å and 2 more, which may include new bonds. One further O atom moves by 0.7 Å.", "The crystal's gap in r²SCAN is 2.57 eV, and the vacancy leaves 2.0 electrons in it, about 0.4 eV above the valence band, and 1.0 electrons in it, about 1.0 eV above the valence band, and 1.0 empty states in it, about 2.3 eV above the valence band. Further empty levels lie down to about 0.1 eV under the conduction band.", "A learned potential (PET-OMat) gave DFT its first guess. It also pushed the atoms around this vacancy to look for other minima, and the lowest that it reached in that way led DFT to a higher form. Eight further starting structures for DFT had a new bond between two of the vacancy's anions, or one anion moved into the empty site. One of the second kind gave the lowest form. Also relaxed: the same site from a starting structure with an anion in the empty site, 0.23 eV higher (its largest move is O's 1.27 Å, its shortest new contact is O–O at 1.31 Å and its highest filled level lies about 1.2 eV above the valence band); the same site from a pushed guess, 0.30 eV higher (its largest move is O's 1.17 Å and its shortest new contact is O–O at 1.31 Å); the same site from a starting structure with bonded anions, 1.02 eV higher (its largest move is O's 1.37 Å and its shortest new contact is O–O at 1.37 Å); the same site from a starting structure with bonded anions, 1.71 eV higher; the same site from its first guess, 1.73 eV higher; the same site from a starting structure with bonded anions, 1.82 eV higher.", "The remaining notes are on the crystal's structure and ground state.", "The crystal lies 24 meV per atom above another structure of this formula, one built by analogy with a form of InVO₄, in space group Cmcm."]}, "run_times": {"this_property": ["The learned potential PET-OMat, relaxations of a supercell with a vacancy (107 atoms, 1 defect position): 2.4 min on 16 vCPUs (Intel Xeon).", "r²SCAN relaxation in a fixed cell, 21 runs (6 k-points): from 47 s (108 atoms, 8 steps) to 2.6 min (107 atoms, spin-polarised, 10 steps) on 16 vCPUs (AMD EPYC), summing to 33 min.", "r²SCAN single point, 24 runs (107 atoms, spin-polarised): from 35 s (6 k-points) to 2.5 min (16 k-points) on 16 vCPUs (AMD EPYC), summing to 23 min.", "r²SCAN single point, 2 runs (12 atoms): 9 s (144 k-points) and 10 s (54 k-points) on 4 vCPUs (AMD EPYC).", "Together these used 15 vCPU-hours.", "Its runs, timed or not, include those on the perfect crystal, but not any shared ones behind its element's energy."]}}